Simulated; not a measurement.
{"formula": "NiRuPt14", "space_group": "Amm2", "property": "relaxed structure and formation energy", "method": {"name": "r²SCAN", "program": "dft", "known_error": "On magnetic metals in our tests, it missed measured formation enthalpies by 0.08 eV per atom and volumes by 2% on average. Its competing phases and elements may have used any of our builds. Put on one zero, their energies agreed within 0.13 meV per atom in nine of ten, but about one magnetic run in fifty ended in another state."}, "notes": ["A learned potential took the relaxation's first steps, and DFT finished it. No distortion of lower symmetry was looked for, except any that an order of spins or orbitals brings, so the crystal may be unstable against one.", "The values with spin–orbit coupling rest on a further run, with no atom moved and the spins started along c. All the others leave it out.", "The hull is built from a list of measured and predicted phases of these elements, in the same method. Most of those were relaxed by a learned potential and then loosely by DFT, which in a few left the potential's cell as it was.", "In our tests the cohesive energies of 22 transition metals missed by 0.4 eV per atom on average, and a compound carries its elements' errors in proportion.", "The states at the Fermi level are averaged over about 0.1 eV.", "A label such as Pt1 counts that element's sites, in the structure's order.", "The formation energy is relative to ferromagnetic fcc Ni, hcp Ru and fcc Pt.", "Our list of phases has no other structure of this formula, so none was compared.", "The magnetic orders were compared without spin–orbit coupling, which is strong on Ru, and can change which is lowest.", "r²SCAN can give a metal moments that are too large, or that the real one lacks, and can choose the wrong order."], "structure": {"cell": {"a": 9.172, "b": 5.507, "c": 9.546}, "sites": [["Ni", "2a", 0, 0, 0], ["Ru", "2a", 0, 0, 0.4873], ["Pt", "2b", 0.5, 0, 0.1437], ["Pt", "2b", 0.5, 0, 0.6431], ["Pt", "4c", 0.2465, 0, 0.3185], ["Pt", "4c", 0.2467, 0, 0.8182], ["Pt", "4d", 0, 0.2516, 0.2427], ["Pt", "4e", 0.5, 0.2496, 0.8938], ["Pt", "8f", 0.2398, 0.249, 0.0659]], "relaxed_in": "r²SCAN", "before_relaxation": {"source": "a calculated one from the Alexandria database", "space_group": "Amm2", "cell": {"a": 9.206, "b": 5.562, "c": 9.633}, "sites": [["Ni", "2a", 0, 0, 0], ["Ru", "2a", 0, 0, 0.4989], ["Pt", "2b", 0.5, 0, 0.1645], ["Pt", "2b", 0.5, 0, 0.6644], ["Pt", "4c", 0.246, 0, 0.3337], ["Pt", "4c", 0.2463, 0, 0.8335], ["Pt", "4d", 0, 0.25, 0.2511], ["Pt", "4e", 0.5, 0.2497, 0.915], ["Pt", "8f", 0.2407, 0.2495, 0.0808]]}}, "values": {"formation_energy_eV_per_atom": 0.017, "energy_above_hull_meV_per_atom": 48, "cohesive_energy_eV_per_atom": 5.64, "band_gap_eV": 0.0, "states_at_fermi_level_per_eV_per_atom": 1.33, "unenhanced_sommerfeld_coefficient_mJ_per_K2_per_mol_of_atoms": 3.14, "density_g_per_cm3": 19.91, "volume_Å3_per_atom": 15.07, "magnetic_order": "antiferromagnetic", "kind_of_order_is_decided_in_this_method": true, "net_moment_μB_per_formula_unit": 0.0, "formation_energy_with_spin_orbit_eV_per_atom": 0.022, "band_gap_with_spin_orbit_eV": 0.0, "states_at_fermi_level_with_spin_orbit_per_eV_per_atom": 1.31, "dimensions_of_bonding": 3, "is_polar": true, "nearest_neighbours_Å": {"Ni–Pt": 2.67, "Ru–Pt": 2.7, "Pt–Pt": 2.73}, "neighbours": {"Ni": "10 Pt at 2.67 to 2.85 Å and 2 Ru at 2.76 Å [anticuboctahedron]", "Ru": "10 Pt at 2.70 to 2.80 Å and 2 Ni at 2.76 Å [anticuboctahedron]", "Pt1, Pt2 and Pt6": "12 Pt at 2.75 to 2.90 Å [anticuboctahedron]", "Pt3": "11 Pt at 2.74 to 2.86 Å and 1 Ru at 2.78 Å [cuboctahedron]", "Pt4": "11 Pt at 2.73 to 2.86 Å and 1 Ni at 2.85 Å [cuboctahedron]", "Pt5": "2 Ni at 2.70 and 2.81 Å, 2 Ru at 2.71 and 2.80 Å and 8 Pt (3 at 2.74, 2 at 2.75 and 3 at 2.77 Å) [anticuboctahedron]", "Pt7": "1 Ni at 2.67 Å, 1 Ru at 2.70 Å and 10 Pt at 2.73 to 2.90 Å [cuboctahedron]"}, "lowest_mixture_of_other_formulas": [{"formula": "Pt", "share_of_atoms": 0.5}, {"formula": "NiPt5", "space_group": "Cmmm", "share_of_atoms": 0.375, "formation_energy_eV_per_atom": -0.07, "structure_is_from": "Alexandria"}, {"formula": "RuPt", "space_group": "P4/nmm", "share_of_atoms": 0.125, "formation_energy_eV_per_atom": -0.037, "structure_is_from": "Alexandria"}], "energy_above_that_mixture_meV_per_atom": 48}, "run_times": {"relaxation_and_ground_state": ["The learned potential PET-OMat, first guess at the structure, which DFT may not use (16 atoms): 13 s on 4 vCPUs (Intel Xeon).", "r²SCAN single point, 2 runs (16 atoms): 34 s (128 k-points, light settings) and 1.7 min (48 k-points, spin-polarised) on 4 vCPUs (Intel Xeon).", "r²SCAN single point, 17 runs (spin-polarised): from 22 s (16 atoms, 128 k-points, light settings) to 5.5 min (32 atoms, 480 k-points) on 16 vCPUs (Intel Xeon), summing to 30 min.", "r²SCAN relaxation, 4 runs (spin-polarised): from 2.4 min (16 atoms, 180 k-points, 10 steps) to 7.3 min (32 atoms, 480 k-points, 5 steps) on 16 vCPUs (Intel Xeon), summing to 17 min.", "r²SCAN single point with band energies (32 atoms, 480 k-points, bands at 96 k-points, spin-polarised): 6.9 min on 16 vCPUs (Intel Xeon).", "r²SCAN single point with density of states (32 atoms, 48 k-points, 384-point k-mesh for the density of states, spin-polarised): 2.4 min on 16 vCPUs (Intel Xeon).", "r²SCAN+SOC single point with density of states (32 atoms, 48 k-points, 384-point k-mesh for the density of states): 10 min on 16 vCPUs (AMD EPYC).", "Together these used 18 vCPU-hours."]}}